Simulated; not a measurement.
{"step": "Co(iPr-dad)2* → Co(iPr-dad)* + iPr-dad*", "covered_by": "H*, 16 in the cell, or 10.2 a nm²", "abbreviations": {"iPr-dad": "1,4-diisopropyl-1,4-diazabutadiene, C8H16N2"}, "face": "CoSi(100)", "about": "Part of a network of reactions for the thermal atomic layer deposition of CoSi on itself. The slab was cut from the crystal at rev-vdW-DF2's lattice (a = 4.419 Å), and is 7.5 Å thick, with its lowest 50% of atoms held and Co and Si outermost. In rev-vdW-DF2 it had the lowest surface energy, by only 1 to 3%, of 29 endings of 6 low-index faces that aren't polar, each in its smallest cell, at chemical potentials midway between those of the film's equilibria with its two neighbouring solids. In rev-vdW-DF2's tests of this slab with Cl, CO and an adatom, a finer k-mesh than the energies' moved an energy of adsorption by up to 0.008 eV (0.5%), a wider cell (where the site was the same) by 0.005 eV (0.3%), and more held layers by 0.01 eV (0.7%), where the percentages are of those energies' mean size. The clean slab has no moment in rev-vdW-DF2, but r²SCAN+rVV10 has a magnetic state that is 20 meV an atom lower, which isn't used.", "method": "Plane-wave PAW DFT in our DFT code. rev-vdW-DF2 made the structures and vibrations, from starts that learned potentials proposed, and r²SCAN+rVV10, optB88-vdW and RPBE are single points on those structures. optB88-vdW is close kin to rev-vdW-DF2, so their agreement shows little. RPBE has no dispersion, so it binds large fragments too weakly, to the slab and to each other. A star marks what is adsorbed. Energies are electronic, with no zero-point energy unless they say so. PET-MAD ran with D3 dispersion. The slab is Co64Si64, with its lowest 64 atoms held, in a cell of 1.56 nm² by 30 Å, with a dipole correction. Its k-mesh is 2×2 shifted for structures and 2×2 shifted for energies, which are extrapolated from a Gaussian smearing of 0.2 eV. Each energy had a search for lower electronic states. rev-vdW-DF2's also tested for a magnet, and the other methods have spin only where it found one. In a bond or a structure the slab's atoms are marked (s) and the layer's (l), and z is from the slab's highest atom under the layer alone. Atoms count as bonded within 1.22 times the sum of their covalent radii plus 0.1 Å, and hollows of different stacking aren't told apart. Wavenumbers are with the slab held still, so by the reduced mass the stretch of a bond to one of its atoms is too low, by up to about half where that atom is much the lighter. The layer is held still too, so the stretch of a heavy atom's bond to one of its light atoms can be several times too low. The layer's copies are spectators, and whatever the equation names is added to them. Every structure has that same count, which stay whole on the slab but are arranged anew, and its energy is taken against the layer alone, as its own search arranged it, which needn't be the lowest way. What is added can squeeze the spectators into the rest of a small cell, which can cost more than on a wide face at this coverage. Only a metal atom that is added, bare or in a complex, may bond to spectators, and not if one of its ligands is their like. Any other bond to one counts as another species, and so as another step. Whether such a layer would form, or last at a process's temperature, isn't tested here. Each reactant and product is at its lowest found, in a cell of its own with the whole layer. But Co(iPr-dad)2* was sought by landing the free molecule, so a lower form may lie behind a barrier. A path may pass through such a form, and the values still count from the given one.", "the_layer_alone_in_rev-vdW-DF2": {"copies_by_their_bonds": {"H to 1 Co": 8, "H to 1 Co and 1 Si": 8}}, "search": "The learned potential PET-MAD began 32 scans, tried tops in 144 further arrangements of the spectators, and refined the lowest. DFT tried 2 of its lowest paths, and a lower one may exist. Moves between sites, of the spectators too, are taken to be faster than the step.", "known_errors": ["Against 15 barriers of small molecules on Ru, Rh, Ir and NiAl, derived from measurements (three are those of functionals that match molecular beams, one of them RPBE), the mean absolute error was 0.41 eV (46% of the mean size) in rev-vdW-DF2, 0.50 (55%) in r²SCAN+rVV10, 0.35 (39%) in optB88-vdW and 0.16 (18%) in RPBE. On average rev-vdW-DF2 put the 7 from the gas 0.56 eV (77%) too low, the 5 splittings on the surface 0.29 eV (31%) too low and the 3 recombinations 0.28 eV (22%) too high. In rev-vdW-DF2, 29 differences between them of over 0.2 eV (0.87 on average) were 58% off, and 86% had the right sign. So rev-vdW-DF2 missed our pass mark (0.2 eV and 25%, with differences under 50% off and 85% right in sign). RPBE met it. Trends between faces are barely tested. No measured case had a halogen, a precursor or a large ligand, or was on Mo or a silicide.", "In all 26 whole reactions that were checked against tabulated enthalpies (of metal halides, carbonyls and RuO₄), all four methods put the way from the gaseous precursor to the film too far uphill, by a mean 1.6 to 1.9 eV a molecule (47% to 57% of the mean size). Their spread doesn't show this error, and how it's shared among the steps is unknown.", "That check is of clean faces. Among spectators only two values were checked, water's binding among O on Ru and CO's barrier to burning among O on Rh (with 0.44 of a layer, against the measured 0.5), and the mean absolute error was 0.18 eV (20% of the mean size) in rev-vdW-DF2, 0.33 (37%) in r²SCAN+rVV10, 0.18 (21%) in optB88-vdW and 0.27 (30%) in RPBE. These are too few for a pass.", "A lower arrangement may exist. A fragment that is no step's reactant has seldom had such a start.", "Of 161 random states and tops on covered faces, a search twice as long from another seed found one lower by over 0.1 eV for 29 (18%), by 1.12 eV at most, and only a higher one for 25. It found one for 1 of the 2 that had none.", "In 14 random cases with no spin in the narrower cells, VASP's r²SCAN+rVV10 gave the saddles' heights over their two ends within 0.008 eV of this program's on average (1.0% of their mean size), and 0.04 eV at worst."], "outcome": "On the lowest proposed path DFT couldn't converge this step's saddle, so the barrier is only an estimate, which may be too high or too low. The top is no stationary point: DFT relaxed it with its reacting coordinates held where PET-MAD's path was highest, and with springs on any other bond within the adsorbate that was about to part. Its distances from the slab were held too, as a first relaxation slid away from that point or was otherwise unsound. ", "top_above_the_reactants_eV": {"clean": {"optB88-vdW": -0.3, "RPBE": 0.07}}, "top_above_the_free_molecule_eV": {"clean": {"rev-vdW-DF2": -2.51, "optB88-vdW": -2.59, "RPBE": 0.83}}, "in_rev-vdW-DF2": {"apart": {"Co(iPr-dad)2*": "it lies clear of the slab"}, "at_the_top": {"bonds_to_the_slab_Å": {"Co1–Co(s)": [2.65]}, "own_bonds_Å": {"C2–C6": 1.53, "C6–C8": 1.53, "Co1–N12": 2.01, "C6–N12": 1.47, "N12–C13": 1.31, "C13–C15": 1.42, "Co1–N17": 1.98, "C15–N17": 1.31, "N17–C18": 1.47, "C18–C20": 1.53, "C18–C24": 1.53, "C28–C32": 1.53, "C32–C34": 1.53, "Co1–N38": 1.95, "C32–N38": 1.49, "N38–C39": 1.3, "C39–C41": 1.44, "C41–N43": 1.29, "C44–C46": 1.53, "C44–C50": 1.53}, "bader_charge_e": 0.53, "bader_charges_e": {"Co1": 0.91, "C2": 0.02, "C6": 0.32, "C8": -0.01, "N12": -1.06, "C13": 0.54, "C15": 0.54, "N17": -1.08, "C18": 0.35, "C20": 0.02, "C24": 0.02, "C28": 0.02, "C32": 0.32, "C34": 0.01, "N38": -1.09, "C39": 0.58, "C41": 0.63, "N43": -1.07, "C44": 0.32, "C46": 0.01, "C50": 0.01}, "work_function_eV": {"the_layer_alone": 4.95, "with_it": 3.5}, "moment_of_the_cell_μB": 1.73, "wavenumbers_cm-1": "10 35 47 51 57 65 74 82 86 95 103 107 124 131 139 158 161 164 178 188 198 221 229 233 240 248 249 255 264 266 293 302 319 323 333 344 358 371 387 393 397 429 438 455 463 471 491 521 551 578 595 704 711 800 811 814 841 846 856 893 899 900 901 902 914 915 922 923 936 940 944 975 1007 1043 1059 1085 1093 1104 1105 1112 1117 1137 1143 1146 1150 1156 1172 1243 1250 1264 1275 1283 1295 1300 1308 1334 1338 1339 1341 1342 1350 1357 1360 1360 1364 1389 1394 1415 1424 1426 1429 1429 1431 1433 1439 1441 1441 1448 1449 1450 1452 1455 1473 1478 1515 1552 1607 2804 2900 2925 2931 2932 2933 2936 2938 2941 2942 2981 2992 2994 2997 2997 2999 3001 3002 3008 3013 3013 3021 3024 3025 3027 3028 3031 3049 3050 3078 3080 3151", "to_the_nearest_spectators_Å": ["Co1–H(l) 1.72", "H10–H(l) 1.95", "H33–H(l) 2.16"]}}, "notes": ["Co(iPr-dad)2* is bound differently on the clean face (H to 1 Co; N to 1 Si; C to 1 Co), so the two faces' values are of unlike states.", "Where a top lies below the reactants or the products, the barrier is only the rise to the higher of those.", "In RPBE the reactant lies above the free molecule at this structure, so barriers and rates from that state mean little there."], "doubts": ["The barrier to getting through the layer from the gas has no estimate here, and may be what limits this step.", "Some of these results are doubtful; see the notes after them."], "notes_on_the_results": {"doubts": ["Co(iPr-dad)2* has a moment, but r²SCAN+rVV10 would make the whole slab a magnet. So that method ran without spin, and its energy includes rev-vdW-DF2's change with spin, of -0.02 eV.", "Co(iPr-dad)2* on the clean face has a moment, but r²SCAN+rVV10 would make the whole slab a magnet. So that method ran without spin, and its energy includes rev-vdW-DF2's change with spin, of -0.00 eV.", "The top has a moment, but r²SCAN+rVV10 would make the whole slab a magnet. So that method ran without spin, and its energy includes rev-vdW-DF2's change with spin, of -0.40 eV.", "The clean face's top has a moment, but r²SCAN+rVV10 would make the whole slab a magnet. So that method ran without spin, and its energy includes rev-vdW-DF2's change with spin, of -0.00 eV."]}, "run_times": ["a search for a fragment's layers with the learned potential PET-MAD (165 atoms): 6,448 s on 16 vCPUs (Intel Xeon).", "anneals by molecular dynamics, and relaxations with a learned potential, and not DFT (144 atoms): 47 s on one shared H100.", "relaxations with a learned potential, and not DFT (144 atoms): 1 s on one shared H100.", "rev-vdW-DF2 relaxation of a slab in our DFT code, 4 runs (144 atoms): 123 to 362 s each on 16 vCPUs (AMD EPYC, Intel Xeon).", "rev-vdW-DF2 single point on a slab in our DFT code, with a search for lower electronic states, 5 runs (144 to 197 atoms): 66 to 3,465 s each on 16 vCPUs (AMD EPYC, Intel Xeon).", "a search for a fragment's poses with the learned potential PET-MAD (181 atoms): 3,180 s on 16 vCPUs (Intel Xeon).", "a search for a step's saddles with the learned potential PET-MAD, 2 runs (181 to 197 atoms): 4,737 to 7,218 s each on 16 vCPUs (AMD EPYC).", "a search for a fragment's poses among spectators with the learned potential PET-MAD (197 atoms): 1,400 s on 16 vCPUs (Intel Xeon).", "rev-vdW-DF2 search for a saddle and its ends in our DFT code, with the learned potential PET-MAD choosing the steps, 2 runs (197 atoms): 6,846 to 42,751 s each on 16 vCPUs (Intel Xeon).", "r²SCAN+rVV10 single point on a slab in our DFT code, with a search for lower electronic states, 2 runs (144 to 197 atoms): 244 to 575 s each on 16 vCPUs (AMD EPYC, Intel Xeon).", "optB88-vdW single point on a slab in our DFT code, with a search for lower electronic states, 2 runs (144 to 197 atoms): 57 to 2,903 s each on 16 vCPUs (AMD EPYC, Intel Xeon).", "RPBE single point on a slab in our DFT code, with a search for lower electronic states, 2 runs (144 to 197 atoms): 112 to 1,026 s each on 16 vCPUs (Intel Xeon).", "rev-vdW-DF2 relaxation of a held top in our DFT code, with the learned potential PET-MAD choosing the steps (197 atoms): 746 s on 16 vCPUs (Intel Xeon).", "rev-vdW-DF2 force constants of an adsorbate by finite differences in our DFT code, 9 runs (197 atoms): 2,096 to 3,505 s each on 16 vCPUs (AMD EPYC)."]}